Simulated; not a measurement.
{"formula": "KHg2FeCl8", "space_group": "P-1", "property": "refractive index and optical absorption", "method": {"name": "r²SCAN+U+rVV10 by independent particles, moved to HSE06's gap, without excitons, local fields, phonons or spin–orbit coupling", "program": "dft", "known_error": "We have no test on magnets, and in our tests on 54 other crystals with direct gaps over 1.2 eV, it missed the refractive index measured below the gap by 3% on average."}, "notes": ["In a magnet one shift for all transitions is crude, and those within an ion's own shell, which colour many such crystals, are missing. If p, d or f levels of Hg form a band edge, spin–orbit coupling mixes them, which can brighten a weak or forbidden transition, though not one that parity forbids.", "The onsets share the error of HSE06's gap. In our tests on 44 magnetic insulators of 3d metals, HSE06 missed the measured gap, mostly an edge of absorption, by 0.7 eV on average, and was usually too wide.", "The remaining notes are on the crystal's structure and ground state.", "In our tests on five chlorides and bromides, the gap in r²SCAN with a U was up to 1.5 eV too narrow.", "r²SCAN+U+rVV10 can choose the wrong magnetic order, or give one to a crystal that really has none."], "caution": "The crystal's structure or ground state is in some doubt; see the notes after the results.", "values": {"refractive_index_at_long_wavelengths": 1.94, "electronic_permittivity": 3.77, "refractive_index_at_589_nm": 2.03, "refractive_index_at_589_nm_by_polarisation": {"at 22° from b": 1.95, "at 29° from a": 2.02, "at 29° from c": 2.12}, "birefringence_at_long_wavelengths": 0.147, "birefringence_at_589_nm": 0.172, "abbe_number": 11, "onset_of_direct_absorption_at_1_per_μm_eV": 2.97, "onset_above_band_gap_eV": 0.12, "onset_of_direct_absorption_at_10_per_μm_eV": 3.32, "direct_absorption_at_589_nm_per_μm": 0, "efficiency_of_an_ideal_solar_cell_0.5_μm_thick_by_direct_absorption_percent": 4.9}, "structure": {"cell": {"a": 6.304, "b": 6.494, "c": 8.553, "alpha": 114.18, "beta": 90.7, "gamma": 98.99}, "sites": [["K", "1a", 0, 0, 0], ["Hg", "2i", 0.497, 0.2422, 0.7775], ["Fe", "1b", 0, 0, 0.5], ["Cl", "2i", 0.0732, 0.7125, 0.2237], ["Cl", "2i", 0.1615, 0.8202, 0.6424], ["Cl", "2i", 0.3458, 0.2372, 0.5103], ["Cl", "2i", 0.4788, 0.2744, 0.0703]], "relaxed_in": "r²SCAN+U+rVV10 (U = 2.5 eV on Fe)", "starting_structure": "a calculated one from the Alexandria database"}, "ground_state": {"method": "r²SCAN+U+rVV10", "program": "dft", "energy_above_hull_meV_per_atom": 48, "magnetic_order": "antiferromagnetic"}, "notes_on_the_results": {"notes": ["Every transition is moved up by 0.72 eV, which makes the least direct gap 2.87 eV, as in HSE06. The band gap in HSE06 is 2.85 eV, and without phonons nothing is absorbed between the two.", "The transition across r²SCAN+U+rVV10's least direct gap is forbidden or nearly so: its Kane energy 2|p|²/m is under 0.01 eV. The first transition at that point whose mean Kane energy is 1 eV or more lies 2.32 eV higher.", "The polarisations' onsets lie close together: their spread, from where one reaches 1 per μm to where all do, is 0.07 eV.", "Up to 10 eV, the mean ε₂, smoothed by 0.1 eV, has peaks of 2.2 at 3.8 eV and 2.6 at 5.4 eV.", "Sunlight (AM1.5G) offers 2.7 mA/cm² above the band gap of 2.85 eV, of which a film 500 nm thick on a mirror, with no reflection at its front, absorbs 2.1. With only the radiative loss of a perfect absorber with that gap, a film's efficiency would be 4.9%.", "The remaining notes are on the crystal's structure and ground state.", "The crystal's relaxation moved far from the starting structure."]}, "run_times": {"this_property": ["HSE06 single point with band energies (24 atoms, 16 k-points, bands at 5 k-points, spin-polarised): 85 s on 32 vCPUs (Intel Xeon).", "r²SCAN+U+rVV10 single point with independent-particle optics (24 atoms, 72 k-points, 36-point k-mesh for the optics, 244 bands, k·p interpolation between the k-points, spin-polarised): 4.3 min on 16 vCPUs (Intel Xeon).", "r²SCAN+U+rVV10 single point with independent-particle optics (24 atoms, 72 k-points, 1 k-point for the optics, 53 empty bands, spin-polarised): 43 s on 16 vCPUs (AMD EPYC).", "Together these used 2.1 vCPU-hours."]}}